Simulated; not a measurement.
{"formula": "WTe2", "space_group": "Pmn2_1", "property": "relaxed structure and ground state", "method": {"name": "PBE+D3", "program": "dft", "in_general": "The crystal is relaxed with density functional theory in a plane-wave PAW code, using PBE+D3, with spin. That is PBE, a GGA functional, with the D3(BJ) correction for dispersion forces. DFT starts from a learned potential's guess (PET-MAD or PET-OMat) where that lies near the starting structure, and from the starting structure too where the guess goes far. A few collinear magnetic orders are tried wherever a moment survives, and the relaxation keeps the starting symmetry unless such an order lowers it. All this is at 0 K, for perfectly ordered crystals, without zero-point energy, spin–orbit coupling or a Hubbard U."}, "values": {"volume_Å3_per_atom": 24.77, "density_g_per_cm3": 9.81, "formation_energy_eV_per_atom": -0.079, "band_gap_eV": 0.0, "magnetic_order": "none"}, "structure": {"cell": {"a": 3.484, "b": 6.268, "c": 13.612}, "sites": [["W", "2a", 0, 0.0398, 0], ["W", "2a", 0, 0.6047, 0.484], ["Te", "2a", 0, 0.2094, 0.3858], ["Te", "2a", 0, 0.2971, 0.8381], ["Te", "2a", 0, 0.6442, 0.0979], ["Te", "2a", 0, 0.8587, 0.6459]], "relaxed_in": "PBE+D3", "starting_structure": "a calculated one from the Materials Project", "before_relaxation": {"space_group": "Pmn2_1", "cell": {"a": 3.519, "b": 6.302, "c": 15.006}, "sites": [["W", "2a", 0, 0.044, 0], ["W", "2a", 0, 0.6004, 0.4856], ["Te", "2a", 0, 0.2042, 0.3955], ["Te", "2a", 0, 0.3027, 0.8545], ["Te", "2a", 0, 0.648, 0.0901], ["Te", "2a", 0, 0.8577, 0.6312]]}}, "notes_on_the_results": {"notes": ["Relaxed WTe₂: space group Pmn2_1, 12 atoms in the primitive cell, 24.77 Å³ per atom, 9.81 g/cm³", "Neighbours: W1 has 6 Te (2 at 2.72, 1 at 2.73 and 3 at 2.81 Å) and 4 W (2 at 2.84 and 2 at 3.48 Å) [WTe₆ octahedron, angles 77 to 117°]. W2 has 6 Te at 2.71 to 2.82 Å and 4 W (2 at 2.84 and 2 at 3.48 Å) [WTe₆ octahedron, angles 77 to 117°]. Te1 has 3 W (2 at 2.81 and 1 at 2.82 Å). Te2 has 3 W (2 at 2.71 and 1 at 2.73 Å). Te3 has 3 W at 2.81 Å. Te4 has 3 W at 2.72 Å.", "The strongest bonds, judged by their lengths, form layers, and the shortest contact between those is Te–Te at 3.72 Å.", "Formation energy: −0.079 eV per atom, from bcc W (space group Im-3m) and trigonal Te (space group P3_121).", "Magnetism: no moments. No lower state came from starting with parallel spins.", "Band gap (PBE+D3): none, as the valence and conduction bands overlap, by at least 0.33 eV. The density of states at the Fermi level, averaged over about 0.1 eV, is 0.21 per eV per atom."]}, "run_times": {"this_calculation": ["PBE+D3 single point, 4 runs (12 atoms): from 11 s (112 k-points, light settings) to 24 s (112 k-points, spin-polarised, light settings) on 4 vCPUs (AMD EPYC), summing to 73 s.", "PBE+D3 relaxation, 3 runs (12 atoms): from 13 s (140 k-points, 6 steps) to 28 s (120 k-points, 11 steps) on 16 vCPUs (AMD EPYC), summing to 66 s.", "PBE+D3 single point with band energies, 2 runs (12 atoms, 160 k-points): 28 s (bands at 156 k-points) and 70 s (bands at 474 k-points) on 16 vCPUs (Intel Xeon).", "PBE+D3 single point with band energies, 2 runs (12 atoms, 160 k-points): 23 s (bands at 22 k-points) and 37 s (bands at 15 k-points) on 4 vCPUs (AMD EPYC).", "s-dftd3, D3 dispersion energies at several volumes (12 atoms): 1 s on 4 vCPUs (AMD EPYC).", "Together these used 53 vCPU-minutes."]}}